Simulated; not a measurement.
{"formula": "Er4Co3Ga16", "space_group": "P4/mmm", "property": "relaxed structure and formation energy", "method": {"name": "r²SCAN", "program": "our DFT code", "known_error": "On compounds of trivalent lanthanides with 4f in the core in our tests, it missed measured volumes by 1.5% and five formation enthalpies by 0.1 eV per atom on average. Its competing phases and elements may have used any of our builds. Put on one zero, their energies agreed within 0.13 meV per atom in nine of ten, but about one magnetic run in fifty ended in another state."}, "notes": ["A learned potential took the relaxation's first steps, and DFT finished it. No distortion of lower symmetry was looked for, except any that an order of spins or orbitals brings, so the crystal may be unstable against one.", "The hull is built from a list of measured and predicted phases of these elements, in the same method. Most of those were relaxed by a learned potential and then loosely by DFT, which in a few left the potential's cell as it was.", "The states at the Fermi level are averaged over about 0.1 eV.", "A label such as Co1 counts that element's sites, in the structure's order.", "The formation energy is relative to hcp Er (taken without spin, though weak 5d moments would lower that metal by about 20 meV per atom in r²SCAN with 4f frozen), ferromagnetic fcc Co (lower in r²SCAN than its usual form) and α-Ga.", "Our list of phases has no other structure of this formula, so none was compared.", "Er is calculated as trivalent, with its 4f electrons held in the core, so their moment and levels are left out. Its PAW file is pslibrary's, regenerated with an added f projector that was set by agreement with VASP.", "Holding 4f in the core leaves false steps in formation energy from one lanthanide to the next. The energy above the hull mostly cancels these steps. r²SCAN puts the magnetic metals Cr, Fe and Co too low in energy beside many of their compounds, so one that has been made can seem unstable, most of all where that element is among its competing phases. In our tests, the formation energies of CoSb, Co₂P, Zr₂Co, HfCo₂, FeGe, FeSi and Cr₃Si lay about 0.1 to 0.2 eV per atom above measured ones, but those of Pt's alloys with Cr or Fe (CrPt₃, FePt, FePt₃ and Fe₃Pt) lay about as far below. A frozen 4f shell overstates the lanthanides' contraction."], "structure": {"cell": {"a": 5.942, "c": 10.934}, "sites": [["Er", "4i", 0, 0.5, 0.195], ["Co", "1a", 0, 0, 0], ["Co", "2e", 0, 0.5, 0.5], ["Ga", "2g", 0, 0, 0.2189], ["Ga", "2h", 0.5, 0.5, 0.1939], ["Ga", "4j", 0.2808, 0.2808, 0], ["Ga", "8r", 0.2496, 0.2496, 0.3843]], "relaxed_in": "r²SCAN", "before_relaxation": {"source": "a calculated one from the Materials Project", "space_group": "P4/mmm", "cell": {"a": 5.943, "c": 10.92}, "sites": [["Er", "4i", 0, 0.5, 0.1948], ["Co", "1a", 0, 0, 0], ["Co", "2e", 0, 0.5, 0.5], ["Ga", "2g", 0, 0, 0.2187], ["Ga", "2h", 0.5, 0.5, 0.1954], ["Ga", "4j", 0.2811, 0.2811, 0], ["Ga", "8r", 0.2496, 0.2496, 0.3842]]}}, "values": {"formation_energy_eV_per_atom": -0.514, "energy_above_hull_meV_per_atom": 0, "band_gap_eV": 0.0, "states_at_fermi_level_per_eV_per_atom": 0.16, "unenhanced_sommerfeld_coefficient_mJ_per_K2_per_mol_of_atoms": 0.39, "density_g_per_cm3": 8.44, "volume_Å3_per_atom": 16.78, "magnetic_order_without_4f_moments": "none", "dimensions_of_bonding": 3, "is_polar": false, "nearest_neighbours_Å": {"Co–Ga": 2.36, "Ga–Ga": 2.53, "Er–Ga": 2.95}, "neighbours": {"Er": "12 Ga at 2.95 to 3.00 Å", "Co1": "6 Ga (4 at 2.36 and 2 at 2.39 Å) [octahedron]", "Co2": "8 Ga at 2.45 Å [cube]", "Ga1 and Ga3": "1 Co at 2.36 to 2.39 Å, 4 Ga at 2.60 to 2.81 Å and 4 Er at 2.98 to 3.00 Å", "Ga2": "8 Ga (4 at 2.81 and 4 at 2.96 Å) and 4 Er at 2.97 Å [cuboctahedron]", "Ga4": "2 Co at 2.45 Å, 7 Ga at 2.53 to 2.98 Å and 2 Er at 2.95 Å"}, "shortest_distances_of_other_pairs_Å": {"Er–Co": 3.33}, "lowest_mixture_of_other_formulas": [{"formula": "ErCoGa5", "space_group": "P4/mmm", "share_of_atoms": 0.685, "formation_energy_eV_per_atom": -0.456, "structure_is_from": "the Materials Project"}, {"formula": "ErGa2", "space_group": "P6/mmm", "share_of_atoms": 0.163, "formation_energy_eV_per_atom": -0.731, "structure_is_from": "the Materials Project"}, {"formula": "Er2Co3Ga9", "space_group": "Cmcm", "share_of_atoms": 0.152, "formation_energy_eV_per_atom": -0.461, "structure_is_from": "the Materials Project"}], "energy_above_that_mixture_meV_per_atom": -12}, "notes_on_the_results": {"notes": ["The relaxed crystal is itself among the listed phases, one from the Materials Project, and the Materials Project or the COD lists a sample in its space group.", "No lower state came from starting with parallel or opposed spins."]}, "run_times": {"relaxation_and_ground_state": ["The learned potential PET-OMat, first guess at the structure, which DFT may not use (23 atoms): 10 s on 4 vCPUs (AMD EPYC).", "Our DFT code, r²SCAN single point, 3 runs (23 atoms): from 18 s (108 k-points, light settings) to 38 s (36 k-points, spin-polarised) on 4 vCPUs (AMD EPYC), summing to 77 s.", "Our DFT code, r²SCAN single point, 9 runs: from 13 s (23 atoms, 100 k-points, spin-polarised, light settings) to 75 s (46 atoms, 54 k-points, spin-polarised, light settings) on 16 vCPUs (AMD EPYC), summing to 4.5 min.", "Our DFT code, r²SCAN relaxation (23 atoms, 100 k-points, 6 steps): 24 s on 16 vCPUs (AMD EPYC).", "Our DFT code, r²SCAN single point with band energies (23 atoms, 128 k-points, bands at 65 k-points): 23 s on 16 vCPUs (AMD EPYC).", "Together these used 91 vCPU-minutes."]}}